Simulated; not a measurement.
{"material": "amorphous Si₀.₈Sr₀.₂O₁.₈ on GaN", "family": "amorphous insulators on GaN and silicon carbide", "design": {"channel": "GaN", "host": "Si", "guest": "Sr", "share": 0.2, "nitrogen": 0}, "what": "one cell of amorphous Si₀.₈Sr₀.₂O₁.₈", "formula": "Sr8O72Si32", "method": "Quenched from the melt with the learned potential PET-MAD, which also gave the vibrations, and relaxed with its cell in r²SCAN (our DFT code). The gap with vibrations is from one snapshot, so its difference from the gap at rest is noisy. A gap is at Γ. It passes over one filled level for every 20 anions, and up to as many empty ones that are spread over fewer than ten atoms. The optical permittivity is from r²SCAN in VASP.", "check_against_measurements": {"summary": "Barriers for holes were compared with 18 photoemission values from three groups, mostly of simple oxides on GaN. A change of insulator within one group's values was 0.63 eV off, against 1.03 eV for predicting no change, but among the metal oxides alone it was hardly better than predicting no change. Barriers for electrons failed the same check (1.6 eV off, no better than no change), and oxynitrides, the interface's own dipole and the other properties are unchecked.", "properties": {"barrier for holes": {"bar": "missed, with an error in a change of 0.63 eV, where 0.5 was allowed and predicting no change gives 1.03", "least_change_taken_as_resolved": "0.65 eV"}}, "failed": {"barrier for electrons": "an error in a change of 1.63 eV, against a bar of 0.50 and 1.60 for predicting no change"}}, "known_limit": "Against 12 measured cases on GaN and SiC, ten of this method's conduction edges were within about 0.8 eV, as often high as low. MgO's was about 3 eV too low, and that of an oxide of Al and Ti 1.5 eV too high. So a change in the barrier for electrons between insulators was no better than predicting none.", "caveats": ["By our own rule, a cell is partly crystallised if its cations' strongest Bragg peak is over half a perfect crystal's. Glassy ones have 0.15 to 0.4 of it, and some lie between.", "The hybrid's gaps of these glasses can miss those of real films by about 2 eV either way. Silica's is 9.9 eV against a measured 8.9 (Afanas'ev and Stesmans, 2000), and MgO's barriers on GaN are 2.3 eV for holes and 0.1 for electrons, against a measured 1.2 and 2.8 (Supardan and colleagues, 2019)."], "quench_ps": 13.8, "partly_crystallised": false, "density_g_cm3": 2.665, "optical_permittivity_zz": 2.304, "gap_ev": {"r2scan": 4.774, "hse06": 5.813, "dielectric_dependent_pbe0": 8.378, "dielectric_dependent_pbe0_with_vibrations": 7.87}, "cations": {"Si": {"anions_around": 4.0, "median_bond_angstrom": 1.627}, "Sr": {"anions_around": 5.625, "median_bond_angstrom": 2.577}}, "largest_force_left_ev_angstrom": 0.039, "structure_from_learned_potential": {"lattice_angstrom": [[11.921, 0.0, 0.0], [0.0, 11.921, 0.0], [0.0, 0.0, 11.921]], "sites_fractional": [["O", 0.3589, 0.2096, 0.3244], ["O", 0.8887, 0.1249, 0.615], ["O", 0.5837, 0.8892, 0.1357], ["O", 0.5258, 0.6801, 0.0915], ["Si", 0.1676, 0.127, 0.7378], ["Si", 0.6983, 0.1335, 0.3504], ["Si", 0.8591, 0.3183, 0.4001], ["Si", 0.2121, 0.9756, 0.1158], ["O", 0.3418, 0.3567, 0.0725], ["O", 0.8211, 0.7133, 0.6897], ["O", 0.1435, 0.3109, 0.0011], ["Si", 0.555, 0.27, 0.6626], ["O", 0.486, 0.0285, 0.2884], ["O", 0.8265, 0.8254, 0.4985], ["O", 0.6795, 0.8879, 0.6686], ["Sr", 0.9077, 0.9848, 0.4114], ["Si", 0.4384, 0.6357, 0.1906], ["O", 0.9642, 0.854, 0.1288], ["O", 0.8213, 0.1974, 0.3419], ["Si", 0.8604, 0.1396, 0.9359], ["O", 0.2551, 0.0867, 0.1829], ["Si", 0.8464, 0.4058, 0.1876], ["O", 0.4581, 0.1855, 0.7128], ["Si", 0.3096, 0.7942, 0.5175], ["O", 0.485, 0.0024, 0.8318], ["O", 0.0996, 0.6789, 0.1866], ["Si", 0.211, 0.3924, 0.0861], ["O", 0.3064, 0.9308, 0.0388], ["O", 0.3604, 0.6871, 0.8174], ["O", 0.7652, 0.5157, 0.729], ["O", 0.1312, 0.2496, 0.7859], ["O", 0.9581, 0.23, 0.9306], ["O", 0.6058, 0.6438, 0.417], ["Si", 0.0604, 0.3114, 0.2735], ["O", 0.0037, 0.6443, 0.8773], ["O", 0.4475, 0.7913, 0.4981], ["O", 0.9938, 0.862, 0.916], ["O", 0.5252, 0.3299, 0.5503], ["O", 0.5585, 0.3336, 0.0038], ["Si", 0.4095, 0.1126, 0.8214], ["Si", 0.6917, 0.3184, 0.0053], ["Si", 0.7932, 0.2232, 0.629], ["O", 0.4757, 0.1892, 0.1361], ["Sr", 0.0543, 0.7462, 0.5213], ["O", 0.8191, 0.3019, 0.7385], ["O", 0.1939, 0.1215, 0.6051], ["O", 0.2714, 0.7002, 0.6121], ["O", 0.7373, 0.7207, 0.1578], ["Si", 0.8463, 0.5867, 0.6427], ["O", 0.5897, 0.2176, 0.323], ["Si", 0.2528, 0.6798, 0.7451], ["Si", 0.7314, 0.3977, 0.7822], ["Sr", 0.8026, 0.674, 0.345], ["O", 0.2425, 0.0458, 0.4056], ["O", 0.9841, 0.7981, 0.3353], ["O", 0.6046, 0.8597, 0.3603], ["O", 0.4439, 0.7327, 0.2873], ["Si", 0.1923, 0.6478, 0.0924], ["Si", 0.4739, 0.1633, 0.2674], ["O", 0.9784, 0.5594, 0.6781], ["Sr", 0.5631, 0.4443, 0.3918], ["Si", 0.0563, 0.8043, 0.2233], ["O", 0.9544, 0.3179, 0.1869], ["Si", 0.7957, 0.8337, 0.6283], ["O", 0.8416, 0.5709, 0.5129], ["O", 0.9938, 0.3411, 0.3925], ["O", 0.1504, 0.775, 0.7745], ["Sr", 0.5381, 0.9865, 0.5677], ["O", 0.6649, 0.1813, 0.6499], ["O", 0.7378, 0.1938, 0.9647], ["O", 0.0221, 0.4269, 0.8536], ["Si", 0.6332, 0.7666, 0.0907], ["Si", 0.08, 0.7602, 0.889], ["O", 0.8077, 0.3102, 0.5243], ["O", 0.7984, 0.4128, 0.3214], ["Si", 0.5267, 0.747, 0.3928], ["O", 0.8734, 0.5254, 0.1432], ["O", 0.1815, 0.5193, 0.0491], ["O", 0.1668, 0.7348, 0.9895], ["Si", 0.4407, 0.2712, 0.0344], ["Si", 0.2423, 0.1355, 0.3069], ["Sr", 0.8181, 0.6298, 0.9871], ["Si", 0.0658, 0.304, 0.8916], ["Si", 0.9863, 0.9423, 0.0286], ["Si", 0.1949, 0.007, 0.5267], ["O", 0.6947, 0.0684, 0.4649], ["O", 0.7435, 0.4133, 0.9188], ["O", 0.224, 0.7751, 0.4204], ["O", 0.6607, 0.7832, 0.9591], ["Si", 0.0501, 0.5437, 0.7914], ["O", 0.2775, 0.0817, 0.801], ["O", 0.1632, 0.3796, 0.2149], ["Si", 0.593, 0.9481, 0.2568], ["O", 0.3201, 0.6646, 0.1266], ["O", 0.8816, 0.0311, 0.0166], ["O", 0.0981, 0.0148, 0.0445], ["O", 0.6041, 0.3577, 0.7588], ["Si", 0.9295, 0.037, 0.7144], ["O", 0.2952, 0.9226, 0.5744], ["O", 0.4066, 0.1981, 0.9275], ["O", 0.1595, 0.8921, 0.2127], ["O", 0.7006, 0.0352, 0.252], ["Sr", 0.4203, 0.8126, 0.9474], ["O", 0.8431, 0.0765, 0.8155], ["O", 0.1805, 0.5615, 0.7628], ["Sr", 0.6751, 0.9528, 0.8593], ["O", 0.4606, 0.5144, 0.2366], ["O", 0.0555, 0.0506, 0.7593], ["O", 0.0723, 0.9546, 0.5229], ["O", 0.8984, 0.911, 0.6852], ["O", 0.1185, 0.1943, 0.3098], ["O", 0.7429, 0.3406, 0.1268]]}, "structure_after_r2scan": {"lattice_angstrom": [[11.581, 0.211, 0.324], [0.211, 11.957, 0.242], [0.324, 0.242, 12.401]], "sites_fractional": [["O", 0.343, 0.2012, 0.3038], ["O", 0.9103, 0.1501, 0.6214], ["O", 0.6191, 0.8994, 0.1454], ["O", 0.524, 0.7045, 0.1018], ["Si", 0.1761, 0.128, 0.7326], ["Si", 0.6679, 0.1237, 0.3825], ["Si", 0.8437, 0.31, 0.4034], ["Si", 0.2217, 0.9606, 0.1105], ["O", 0.3384, 0.3451, 0.0762], ["O", 0.8513, 0.7306, 0.6825], ["O", 0.1541, 0.3109, 0.9837], ["Si", 0.5645, 0.2813, 0.6653], ["O", 0.487, 0.0223, 0.2798], ["O", 0.8305, 0.8553, 0.5043], ["O", 0.671, 0.8744, 0.6797], ["Sr", 0.9261, 0.993, 0.392], ["Si", 0.4364, 0.6398, 0.1927], ["O", 0.958, 0.8638, 0.1339], ["O", 0.7956, 0.1832, 0.3899], ["Si", 0.8647, 0.1483, 0.934], ["O", 0.2627, 0.062, 0.1821], ["Si", 0.8303, 0.3875, 0.1863], ["O", 0.471, 0.1994, 0.73], ["Si", 0.3, 0.7936, 0.5144], ["O", 0.4969, 0.0015, 0.8291], ["O", 0.0845, 0.6738, 0.1765], ["Si", 0.2036, 0.3824, 0.0774], ["O", 0.3215, 0.9173, 0.0335], ["O", 0.3778, 0.7104, 0.7859], ["O", 0.7663, 0.5371, 0.723], ["O", 0.1371, 0.2513, 0.7772], ["O", 0.965, 0.2353, 0.9288], ["O", 0.5971, 0.6274, 0.4152], ["Si", 0.0388, 0.2829, 0.2563], ["O", 0.0052, 0.6483, 0.8773], ["O", 0.4413, 0.7828, 0.495], ["O", 0.9952, 0.8626, 0.9263], ["O", 0.5273, 0.3356, 0.5555], ["O", 0.5494, 0.3353, 0.9871], ["Si", 0.4188, 0.1154, 0.827], ["Si", 0.6861, 0.3301, 0.9971], ["Si", 0.8112, 0.2498, 0.6345], ["O", 0.4892, 0.1861, 0.1315], ["Sr", 0.0414, 0.7462, 0.5163], ["O", 0.8329, 0.3265, 0.7365], ["O", 0.2021, 0.1211, 0.603], ["O", 0.2555, 0.7011, 0.6081], ["O", 0.7419, 0.7044, 0.1631], ["Si", 0.8627, 0.6015, 0.6442], ["O", 0.576, 0.2126, 0.3206], ["Si", 0.2589, 0.6906, 0.7389], ["Si", 0.7326, 0.4175, 0.777], ["Sr", 0.7929, 0.689, 0.3572], ["O", 0.2339, 0.0427, 0.4056], ["O", 0.9806, 0.7983, 0.3315], ["O", 0.6053, 0.838, 0.3528], ["O", 0.4301, 0.723, 0.2948], ["Si", 0.1895, 0.6409, 0.0903], ["Si", 0.4706, 0.1571, 0.2583], ["O", 0.9941, 0.564, 0.6829], ["Sr", 0.5472, 0.4339, 0.3855], ["Si", 0.0498, 0.7999, 0.2174], ["O", 0.9241, 0.278, 0.1859], ["Si", 0.799, 0.8495, 0.6309], ["O", 0.8691, 0.5976, 0.5175], ["O", 0.9812, 0.3228, 0.373], ["O", 0.1549, 0.784, 0.7799], ["Sr", 0.5029, 0.9618, 0.6115], ["O", 0.6847, 0.1995, 0.6538], ["O", 0.7405, 0.2066, 0.9672], ["O", 0.0293, 0.4328, 0.8528], ["Si", 0.6457, 0.7728, 0.0992], ["Si", 0.0831, 0.7602, 0.8921], ["O", 0.8182, 0.3354, 0.5284], ["O", 0.7753, 0.391, 0.3161], ["Si", 0.5175, 0.7344, 0.3902], ["O", 0.8889, 0.4977, 0.1463], ["O", 0.1807, 0.5141, 0.0515], ["O", 0.1721, 0.7257, 0.985], ["Si", 0.441, 0.2617, 0.0319], ["Si", 0.2348, 0.1167, 0.2961], ["Sr", 0.8268, 0.6128, 0.0042], ["Si", 0.0739, 0.3065, 0.883], ["Si", 0.9893, 0.9448, 0.0299], ["Si", 0.189, 0.0106, 0.5288], ["O", 0.6146, 0.0683, 0.488], ["O", 0.739, 0.4257, 0.9097], ["O", 0.2173, 0.7846, 0.421], ["O", 0.678, 0.7864, 0.9707], ["Si", 0.0599, 0.5509, 0.7938], ["O", 0.2889, 0.0839, 0.7936], ["O", 0.1389, 0.3548, 0.1951], ["Si", 0.604, 0.9434, 0.2663], ["O", 0.315, 0.6584, 0.1308], ["O", 0.8851, 0.0382, 0.0128], ["O", 0.1073, 0.0077, 0.0432], ["O", 0.6078, 0.3757, 0.7496], ["Si", 0.9352, 0.0525, 0.7146], ["O", 0.2881, 0.9187, 0.5721], ["O", 0.4047, 0.1831, 0.9382], ["O", 0.1636, 0.874, 0.2027], ["O", 0.7091, 0.0252, 0.2941], ["Sr", 0.4368, 0.8015, 0.9339], ["O", 0.8492, 0.0954, 0.8176], ["O", 0.1962, 0.5704, 0.7741], ["Sr", 0.6976, 0.9481, 0.8536], ["O", 0.4693, 0.5157, 0.2264], ["O", 0.0639, 0.0498, 0.7585], ["O", 0.0616, 0.9652, 0.5329], ["O", 0.8807, 0.9352, 0.6957], ["O", 0.0992, 0.163, 0.2897], ["O", 0.7216, 0.3572, 0.1163]]}, "run_times": ["r²SCAN and HSE06 on the channel's crystal in our DFT code (4 atoms): 11 s on 16 vCPUs (Intel Xeon).", "melt, quench and vibrations of the glass with PET-MAD, 6 runs (112 atoms): 2,653 to 2,902 s each on 4 vCPUs (AMD EPYC).", "r²SCAN relaxation of the glass in our DFT code, 6 runs (112 atoms): 242 to 534 s each on 16 vCPUs (AMD EPYC, Intel Xeon).", "levels of the glass in our DFT code, once with HSE06 and twice with dielectric-dependent PBE0, 6 runs (112 atoms): 227 to 497 s each on 16 vCPUs (AMD EPYC, Intel Xeon).", "melt and quench of the insulator on the channel with PET-MAD, 10 runs (289 atoms): 871 to 1,677 s each on 16 vCPUs (AMD EPYC, Intel Xeon).", "r²SCAN relaxation of the stack in our DFT code, 10 runs (379 atoms): 331 to 816 s each on 16 vCPUs (AMD EPYC, Intel Xeon)."]}